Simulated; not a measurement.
{"formula": "Sc3GaTe6", "space_group": "Cmc2_1", "property": "point defect", "of": {"defect": "interstitial Te"}, "method": {"name": "HSE06 supercell at one k-point, with the atoms held where r²SCAN+rVV10 left them after a search in PBEsol, and corrected for its size", "program": "VASP 6.6.1, with our DFT code for the band gap and the permittivities, and pydefect 0.10.1 for the correction", "known_error": "This sort of defect wasn't checked systematically, but donors' levels deeper than 0.1 eV were 0.3 eV from measured ones on average, and anion vacancies' 0.5 eV."}, "notes": ["Charges from 0 to −2 were calculated, in a supercell of 60 atoms whose images lie 11.5 Å apart. There, at one mean-value k-point, away from Γ, VASP relaxed nine defect structures with PBEsol, and then, with r²SCAN+rVV10, the best at each charge that the defect held. A relaxation stops, often at its first step in the second functional, once it is predicted to gain under 4 meV more in the first or 8 meV in the second, and that gain is counted. One that runs out of steps may have up to 50 meV left. The size correction (after Kumagai and Oba) uses a static permittivity of 18 to 20 by axis.", "Only its likeliest places were calculated, so a lower one may have been missed. Only the nearest neighbours are listed, so longer bonds may be left out.", "The remaining notes are on the crystal's structure and ground state.", "Without spin–orbit coupling, a narrow gap in r²SCAN+rVV10 of a compound of Sb, Te, Hg or Tl can be too wide as well as too narrow."], "caution": "Some of these results are doubtful; see the notes after them.", "structure": {"cell": {"a": 11.577, "b": 14.314, "c": 6.951}, "sites": [["Sc", "4a", 0, 0.0924, 0], ["Sc", "8b", 0.1815, 0.4036, 0.11], ["Ga", "4a", 0, 0.2938, 0.6392], ["Te", "4a", 0, 0.2793, 0.267], ["Te", "4a", 0, 0.462, 0.7975], ["Te", "8b", 0.1648, 0.039, 0.3017], ["Te", "8b", 0.1721, 0.225, 0.8374]], "relaxed_in": "r²SCAN+rVV10", "starting_structure": "a calculated one from the Alexandria database"}, "values": {"host_band_gap_eV": 1.05, "stable_charges": null, "transition_levels": [{"charges": "0/-2", "above_valence_band_eV": null, "below_conduction_band_eV": null}]}, "ground_state": {"method": "r²SCAN+rVV10", "program": "our DFT code", "energy_above_hull_meV_per_atom": 108, "magnetic_order": "none"}, "notes_on_the_results": {"notes": ["VASP then ran HSE06 on two of the defect's structures and on the perfect cell, with the atoms held. Those are the states that were stable in r²SCAN or might become so, and the hybrid hasn't tested any other charge. The valence-band top is the perfect cell's highest level, moved by r²SCAN's step from its k-point to the true top, and the gap of 1.1 eV is HSE06's by our DFT code. These values leave out spin–orbit coupling, which narrows the ground state's gap by 0.07 eV.", "A carrier is widely spread in the hybrid. In so small a cell its exchange with itself and the size correction then make its level too deep, so that isn't settled.", "As the Fermi level rises through the gap, the defect's charge seems to go from 0 to −2. (0/−2) isn't settled, and came out 0.96 eV above the valence-band top and 0.09 eV below the conduction-band bottom. It takes more than one electron at once (negative U), and there the charge −1 lies at most 0.09 eV higher (as 0 with a free electron). No positive state was found to be stable in the gap.", "Counting from the valence-band top, the study from r²SCAN+rVV10's energies, in the same gap, has no level in the gap.", "At a charge of −2, it has 3 Sc at 2.86 to 2.92 Å, 1 Ga at 2.88 Å and 4 Te at 3.00 to 3.45 Å. At a charge of 0, it has 3 Te at 2.79 to 3.32 Å, 3 Sc at 2.85 to 2.95 Å and 1 Ga at 3.33 Å, and 2 Te atoms have moved 0.8 Å away from it.", "At a charge of −2 a carrier has a wide orbital, which in so small a cell gains up to 0.08 eV too much by exchange with itself, so it may be bound that much less.", "No run was made at a positive charge, since the search stops where PBEsol shows no level of the defect's own for more holes, so such a state isn't ruled out. That near the conduction-band bottom, and at so high a charge, (0/−2) may not lie in the gap at all, given the error of the correction for the cell's size."]}, "run_times": {"this_property": ["Our DFT code, r²SCAN single point, 2 runs (20 atoms): 39 s (16 k-points) and 1.7 min (64 k-points) on 4 vCPUs (Intel Xeon).", "Our DFT code, r²SCAN single point with band energies, 2 runs (20 atoms, 48 k-points): 62 s (bands at 20 k-points) and 2.0 min (bands at 67 k-points) on 16 vCPUs (AMD EPYC).", "Our DFT code, r²SCAN single point with band energies, 2 runs (20 atoms): 1.7 min (54 k-points, bands at 4 k-points) and 2.2 min (48 k-points, bands at 7 k-points) on 4 vCPUs (Intel Xeon).", "Our DFT code, HSE06 single point with band energies (20 atoms, 36 k-points, bands at 3 k-points): 5.1 min on 32 vCPUs (Intel Xeon).", "Our DFT code, r²SCAN DFPT Γ-point phonons, permittivity and Born charges with their ground state (20 atoms, 64 k-points, 240-point k-mesh for the field's response in a reduced basis): 1.9 h on 16 vCPUs (AMD EPYC).", "pydefect, finite-size charge corrections, 6 runs: 2 to 3 s each on 4 vCPUs, summing to 14 s.", "Its runs, timed or not, include those on the perfect crystal, and the semilocal search for the defect's structures."]}}